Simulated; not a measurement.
{"formula": "Ca2MgAg3Al4", "space_group": "P-4m2", "property": "relaxed structure and formation energy", "method": {"name": "r²SCAN", "program": "dft", "known_error": "On alloys and other crystals with few anions or none in our tests, it missed measured formation enthalpies by 0.05 eV per atom and volumes by 1.5% on average. Its competing phases and elements may have used any of our builds. Put on one zero, their energies agreed within 0.13 meV per atom in nine of ten, but about one magnetic run in fifty ended in another state."}, "notes": ["A learned potential took the relaxation's first steps, and DFT finished it. No distortion of lower symmetry was looked for, except any that an order of spins or orbitals brings, so the crystal may be unstable against one.", "The hull is built from a list of measured and predicted phases of these elements, in the same method. Most of those were relaxed by a learned potential and then loosely by DFT, which in a few left the potential's cell as it was.", "In our tests the cohesive energies of 22 transition metals missed by 0.4 eV per atom on average, and a compound carries its elements' errors in proportion.", "The states at the Fermi level are averaged over about 0.1 eV.", "A label such as Ag1 counts that element's sites, in the structure's order.", "The formation energy is relative to fcc Ca, hcp Mg, fcc Ag and fcc Al.", "Our list of phases has no other structure of this formula, so none was compared."], "structure": {"cell": {"a": 4.226, "c": 11.856}, "sites": [["Ca", "2g", 0, 0.5, 0.2613], ["Mg", "1a", 0, 0, 0], ["Ag", "1b", 0.5, 0.5, 0], ["Ag", "2g", 0, 0.5, 0.6338], ["Al", "1c", 0.5, 0.5, 0.5], ["Al", "1d", 0, 0, 0.5], ["Al", "2g", 0, 0.5, 0.8496]], "relaxed_in": "r²SCAN", "before_relaxation": {"source": "a calculated one from the Alexandria database", "space_group": "P-4m2", "cell": {"a": 4.259, "c": 11.87}, "sites": [["Ca", "2g", 0, 0.5, 0.2587], ["Mg", "1a", 0, 0, 0], ["Ag", "1b", 0.5, 0.5, 0], ["Ag", "2g", 0, 0.5, 0.6348], ["Al", "1c", 0.5, 0.5, 0.5], ["Al", "1d", 0, 0, 0.5], ["Al", "2g", 0, 0.5, 0.8511]]}}, "values": {"formation_energy_eV_per_atom": -0.217, "energy_above_hull_meV_per_atom": 93, "cohesive_energy_eV_per_atom": 3.1, "band_gap_eV": 0.0, "states_at_fermi_level_per_eV_per_atom": 0.48, "unenhanced_sommerfeld_coefficient_mJ_per_K2_per_mol_of_atoms": 1.12, "density_g_per_cm3": 4.2, "volume_Å3_per_atom": 21.17, "magnetic_order": "none", "dimensions_of_bonding": 3, "is_polar": false, "nearest_neighbours_Å": {"Ag–Al": 2.56, "Mg–Al": 2.76, "Ca–Ag": 3.24}, "neighbours": {"Ca": "6 Ag (4 at 3.24 and 2 at 3.75 Å), 8 Al (4 at 3.26 and 4 at 3.53 Å) and 2 Mg at 3.75 Å", "Mg": "4 Al at 2.76 Å, 4 Ag at 2.99 Å and 4 Ca at 3.75 Å", "Ag1": "4 Al at 2.76 Å, 4 Mg at 2.99 Å and 4 Ca at 3.75 Å", "Ag2": "5 Al (1 at 2.56 and 4 at 2.64 Å) and 4 Ca at 3.24 Å", "Al1 and Al2": "4 Ag at 2.64 Å, 4 Al at 2.99 Å and 4 Ca at 3.53 Å [distorted cuboctahedron]", "Al3": "3 Ag (1 at 2.56 and 2 at 2.76 Å), 2 Mg at 2.76 Å and 4 Ca at 3.26 Å"}, "lowest_mixture_of_other_formulas": [{"formula": "Ca2AgAl3", "space_group": "P6_3/mmc", "share_of_atoms": 0.4, "formation_energy_eV_per_atom": -0.367, "structure_is_from": "Alexandria"}, {"formula": "CaAg2Al3", "space_group": "P6/mmm", "share_of_atoms": 0.4, "formation_energy_eV_per_atom": -0.302, "structure_is_from": "Alexandria"}, {"formula": "MgAg", "space_group": "Pm-3m", "share_of_atoms": 0.2, "formation_energy_eV_per_atom": -0.211, "structure_is_from": "the Materials Project"}], "energy_above_that_mixture_meV_per_atom": 93}, "notes_on_the_results": {"notes": ["No lower state came from starting with parallel or opposed spins."]}, "run_times": {"relaxation_and_ground_state": ["The learned potential PET-MAD, first guess at the structure, which DFT may not use (10 atoms): 11 s on 4 vCPUs (AMD EPYC).", "r²SCAN single point, 11 runs: from 9 s (10 atoms, 144 k-points, spin-polarised, light settings) to 28 s (10 atoms, 432 k-points) on 4 vCPUs (AMD EPYC), summing to 3.0 min.", "r²SCAN single point (20 atoms, 72 k-points, spin-polarised, light settings): 16 s on 16 vCPUs (AMD EPYC).", "r²SCAN relaxation, 2 runs (10 atoms): 7 s (243 k-points, 4 steps) and 12 s (432 k-points, 5 steps) on 16 vCPUs (AMD EPYC).", "r²SCAN single point with band energies (10 atoms, 200 k-points, bands at 121 k-points): 9 s on 16 vCPUs (AMD EPYC).", "Together these used 25 vCPU-minutes."]}}